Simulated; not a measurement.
{"material": "amorphous Hf₇₅Sr₂₅ oxynitride with 18% N", "family": "amorphous high-κ oxides", "design": {"base": "Hf", "second": "Sr", "second_percent": 25, "third": null, "third_percent": 0, "fourth": null, "fourth_percent": 0, "nitrogen": 18}, "nominal_atomic_percent": {"Hf": 28.79, "N": 11.09, "O": 50.53, "Sr": 9.6}, "method": "One cell of this glass, which learned potentials quenched from the melt and DFT then relaxed. One cell's values scatter about the glass's. Springs kept the hot anions from pairing. So fast a quench leaves more disorder than a real glass has, and the composition may really crystallise or unmix. VASP then calculated the cells in r²SCAN+rVV10 at one k-point, without spin. A cell counts as relaxed if no force is over 0.15 eV/Å. A learned potential proposes how the ions follow a strain or a field, and directions in which it slides are pinned. That can leave one cell's modulus a fifth too high. The moduli are Voigt's averages, an upper bound. Neighbours are counted within 1.32 times the cation's usual distance to its three nearest anions, and their means are over the cations. The mean bond length averages each kind of bond's median. The formation energy is from the elements' crystals and molecules, whose runs had their own cutoff and k-meshes, with no correction. The electrons' responses are plain r²SCAN's. The spectrum is of independent electrons on a finer mesh, with the empty bands raised by HSE06's shift. Tauc's line is fitted where α is 30,000 to 200,000 per cm, and no gap is given where it ends well below the cells' lowest transitions. The index is at 633 nm, from ε∞ in a finite field, with that spectrum's dispersion.", "check_against_measurements": {"summary": "Against measurements on dense films and bulk glasses of oxides and oxynitrides, this method's mean error, and its root-mean-square error in a change, were: density 1% low and 5% (45 cases); Young's modulus 18% low and 21% (29 cases); index 1% high and 3% (34 cases); dielectric constant κ 3% low and 37% (76 cases); Tauc gap 13% low and 23% (31 cases, and 1 with no value). Over amorphous materials of all sorts, they were 1% high and 2% for 50 bond lengths, and 1% high and 13% for 53 coordination numbers. No formation energy or thermal conductivity was compared.", "properties": {"density": {"bar": "met", "least_change_taken_as_resolved": "12%"}, "Young's modulus": {"bar": "missed, with an error in a change of 21% (23% among films), against a bar of 11% and 64% for predicting no change", "least_change_taken_as_resolved": "26%"}, "refractive index": {"bar": "missed, with an error in a change of 4.1% among films, against a bar of 3.5% and 19% for predicting no change", "least_change_taken_as_resolved": "7%"}, "dielectric constant κ": {"bar": "missed, with an error in a change of 37% (45% among films), against a bar of 15% and 90% for predicting no change", "least_change_taken_as_resolved": "57%"}, "Tauc gap": {"bar": "missed, with an error in a change of 23%, against a bar of 9% and 39% for predicting no change", "least_change_taken_as_resolved": "26%"}, "mean bond length": {"bar": "missed, with an error in a change of 2.7% among films, against a bar of 2% and 22% for predicting no change", "least_change_taken_as_resolved": "4%"}, "mean coordination number": {"bar": "missed, with an error in a change of 13% (15% among films), against a bar of 10% and 69% for predicting no change", "least_change_taken_as_resolved": "17%"}}}, "atoms_in_the_cell": {"Hf": 28, "N": 10, "O": 51, "Sr": 10}, "density_g_per_cm3": 8.179, "youngs_modulus_gpa": 110.667, "mean_coordination": 6.158, "mean_bond_length_angstrom": 2.254, "formation_energy_ev_per_atom": -3.269, "bulk_modulus_gpa": 101.726, "shear_modulus_gpa": 41.961, "failures": [], "structure_from_the_learned_potential": {"cubic_cell_side_angstrom": 11.185, "positions_angstrom": {"Hf": [[0.048, 8.397, 4.409], [4.799, 2.983, 8.655], [10.001, 5.594, 5.987], [5.26, 8.887, 7.096], [5.621, 5.69, 6.057], [3.577, 2.557, 2.877], [4.586, 6.489, 9.664], [4.989, 0.23, 9.981], [9.832, 9.079, 1.595], [11.179, 3.713, 3.728], [7.831, 6.052, 0.197], [7.613, 7.197, 8.217], [4.545, 8.799, 4.17], [6.068, 8.738, 0.644], [2.634, 9.155, 9.75], [10.295, 5.654, 9.207], [1.753, 1.021, 8.893], [10.176, 2.199, 6.351], [9.594, 0.105, 4.012], [5.865, 0.319, 2.615], [2.778, 5.553, 3.841], [7.86, 3.994, 7.798], [6.294, 3.073, 0.199], [8.49, 0.014, 11.038], [11.068, 5.917, 1.156], [5.596, 5.578, 2.18], [1.989, 7.3, 6.665], [2.591, 7.901, 1.553]], "N": [[9.906, 3.966, 7.952], [4.658, 2.231, 10.546], [4.064, 7.933, 0.037], [9.743, 5.112, 3.972], [6.728, 7.129, 1.69], [5.502, 6.851, 7.85], [10.167, 11.018, 1.183], [0.9, 8.831, 6.181], [7.868, 5.729, 6.593], [10.145, 2.067, 4.17]], "O": [[6.124, 5.068, 4.083], [5.819, 7.602, 5.232], [2.21, 3.59, 4.069], [5.698, 3.801, 6.898], [5.292, 10.263, 5.576], [9.535, 0.108, 5.989], [7.982, 9.463, 0.833], [0.606, 1.341, 7.181], [1.512, 8.963, 0.235], [4.116, 6.965, 3.086], [0.205, 3.99, 1.717], [7.832, 1.79, 0.464], [8.089, 2.386, 6.503], [9.438, 7.185, 0.783], [8.051, 5.498, 9.345], [5.323, 10.829, 0.797], [6.845, 10.595, 9.956], [1.29, 6.63, 4.668], [1.896, 6.04, 1.881], [0.695, 5.858, 10.525], [2.82, 7.436, 8.639], [3.539, 5.667, 5.742], [3.704, 4.712, 9.09], [3.506, 8.551, 5.987], [9.288, 9.205, 3.499], [3.868, 4.46, 2.3], [2.938, 11.172, 10.329], [4.265, 0.85, 3.796], [1.35, 10.193, 8.592], [0.421, 6.104, 7.452], [0.327, 10.466, 3.967], [7.31, 4.477, 1.501], [7.286, 9.017, 7.419], [9.518, 0.306, 9.404], [5.859, 9.456, 2.827], [7.54, 0.698, 3.629], [6.698, 7.501, 10.202], [1.094, 2.55, 9.874], [5.57, 1.092, 8.154], [5.59, 2.356, 2.136], [9.815, 7.541, 5.525], [9.577, 7.476, 8.759], [4.418, 9.745, 8.722], [3.152, 1.98, 7.827], [5.467, 5.157, 11.164], [2.371, 1.999, 1.591], [9.619, 4.882, 11.114], [0.253, 7.903, 2.317], [0.125, 3.877, 5.776], [2.878, 9.279, 3.002], [6.795, 3.263, 9.374]], "Sr": [[10.288, 2.568, 0.007], [1.482, 11.02, 1.659], [10.385, 9.537, 7.748], [7.75, 0.173, 7.816], [7.867, 3.316, 3.603], [1.669, 3.978, 7.584], [7.89, 7.272, 4.033], [2.053, 10.83, 5.735], [5.681, 1.461, 5.802], [2.521, 4.004, 0.098]]}}, "structure_relaxed_by_dft": {"cubic_cell_side_angstrom": 11.151, "positions_angstrom": {"Hf": [[0.073, 8.38, 4.396], [4.77, 2.966, 8.616], [9.979, 5.594, 5.969], [5.264, 8.877, 7.063], [5.631, 5.665, 6.029], [3.556, 2.55, 2.897], [4.553, 6.49, 9.616], [4.954, 0.22, 9.943], [9.852, 9.033, 1.569], [0.015, 3.712, 3.711], [7.804, 6.04, 0.196], [7.59, 7.185, 8.206], [4.549, 8.771, 4.152], [6.053, 8.741, 0.618], [2.589, 9.119, 9.747], [10.28, 5.632, 9.196], [1.703, 0.984, 8.863], [10.129, 2.151, 6.276], [9.577, 0.112, 3.859], [5.807, 0.315, 2.629], [2.774, 5.527, 3.848], [7.835, 3.977, 7.791], [6.238, 3.077, 0.201], [8.443, 0.037, 11.077], [11.027, 5.869, 1.188], [5.558, 5.587, 2.164], [2.025, 7.258, 6.642], [2.544, 7.873, 1.581]], "N": [[9.887, 3.959, 7.924], [4.607, 2.222, 10.513], [4.015, 7.929, 0.048], [9.742, 5.153, 3.916], [6.706, 7.13, 1.676], [5.496, 6.845, 7.808], [10.05, 11.058, 1.377], [0.956, 8.819, 6.145], [7.849, 5.718, 6.561], [10.107, 2.074, 4.106]], "O": [[6.107, 5.039, 4.065], [5.82, 7.577, 5.218], [2.197, 3.566, 4.094], [5.704, 3.78, 6.885], [5.333, 10.237, 5.529], [9.512, 0.11, 5.895], [8.013, 9.378, 0.772], [0.605, 1.34, 7.136], [1.443, 8.946, 0.263], [4.089, 6.956, 3.082], [0.216, 3.934, 1.693], [7.792, 1.821, 0.517], [8.072, 2.363, 6.504], [9.419, 7.148, 0.791], [8.033, 5.478, 9.313], [5.3, 10.813, 0.797], [6.822, 10.563, 9.965], [1.293, 6.622, 4.656], [1.883, 5.988, 1.903], [0.709, 5.82, 10.512], [2.814, 7.412, 8.611], [3.53, 5.653, 5.75], [3.694, 4.699, 9.041], [3.524, 8.54, 5.963], [9.302, 9.141, 3.46], [3.848, 4.448, 2.314], [2.907, 11.127, 10.295], [4.205, 0.84, 3.82], [1.27, 10.134, 8.615], [0.434, 6.09, 7.421], [0.363, 10.441, 3.92], [7.266, 4.49, 1.484], [7.29, 9.012, 7.415], [9.519, 0.352, 9.48], [5.856, 9.423, 2.796], [7.513, 0.701, 3.581], [6.644, 7.466, 10.162], [1.081, 2.544, 9.832], [5.57, 1.07, 8.128], [5.546, 2.346, 2.144], [9.801, 7.553, 5.553], [9.56, 7.457, 8.742], [4.397, 9.685, 8.713], [3.137, 1.938, 7.82], [5.409, 5.141, 11.142], [2.365, 1.997, 1.589], [9.584, 4.863, 11.091], [0.284, 7.851, 2.313], [0.101, 3.863, 5.747], [2.87, 9.265, 3.006], [6.77, 3.242, 9.366]], "Sr": [[10.248, 2.553, 0.002], [1.479, 11.005, 1.667], [10.336, 9.473, 7.633], [7.773, 0.188, 7.845], [7.846, 3.292, 3.501], [1.638, 3.924, 7.555], [7.887, 7.251, 4.023], [2.091, 10.844, 5.641], [5.727, 1.454, 5.774], [2.514, 3.989, 0.095]]}}, "run_times": ["melt and quench on the learned potential PET-MAD-S 1.6 (with VASP's single points, to correct its pressure), 6 runs (97 to 104 atoms): 8,980 to 10,650 s each on 4 vCPUs (AMD EPYC).", "r²SCAN+rVV10 relaxation in VASP, 6 runs (97 to 104 atoms): 479 to 1,844 s each on 16 vCPUs (AMD EPYC, Intel Xeon).", "r²SCAN response to a field in VASP, 4 runs (97 to 104 atoms): 1,674 to 2,754 s each on 16 vCPUs (AMD EPYC).", "r²SCAN+rVV10 force constants in VASP, 4 runs (97 to 104 atoms): 634 to 1,679 s each on 16 vCPUs (AMD EPYC, Intel Xeon).", "r²SCAN+rVV10 elastic constants in VASP, 6 runs (97 to 104 atoms): 720 to 1,895 s each on 16 vCPUs (AMD EPYC, Intel Xeon).", "HSE06 levels in VASP, 4 runs (97 to 104 atoms): 220 to 410 s each on 16 vCPUs (AMD EPYC, Intel Xeon).", "r²SCAN optical spectrum in VASP, 4 runs (97 to 104 atoms): 808 to 1,064 s each on 16 vCPUs (AMD EPYC, Intel Xeon)."]}